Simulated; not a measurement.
{"material": "Hf0.5Zr0.5O2 with Gd on 12.5% of the cation sites and compensating vacancies on 3.12% of the O sites, as a (111) film at -2% biaxial strain", "wanted": "its permittivity, stiffness and piezoelectric constants", "series": ["Hf0.5Zr0.5O2 with 2n Gd on cation sites and n anion vacancies, in a cell of 32 formula units, as a (111) film at -2% strain: the number n changes", "Hf0.5Zr0.5O2 with 4 X on cation sites and 2 anion vacancies, in a cell of 32 formula units, as a (111) film at -2% strain: the element X changes", "Hf0.5Zr0.5O2 with 4 Gd on cation sites and 2 anion vacancies, in a cell of 32 formula units, as a (111) film: the strain changes", "Fluorite oxides with 4 Gd on cation sites and 2 anion vacancies, in a cell of 32 formula units, as a (111) film at -2% strain: the host changes"], "method": "Plane-wave PAW DFT in our DFT code, at 0 K, in a neutral periodic cell of 32 formula units, Hf14Zr14Gd4O62, with a smooth cutoff centred at 570 eV (510 in HSE06). Structures were searched with the learned potential PET-MAD, and relaxed on the forces of r²SCAN+rVV10. The cations are in one fixed quasi-random arrangement. Vacancies and guest anions are on the lowest sites that a search of each stress-free phase found. The search for the tetragonal phase leans against forms in which Hf and Zr lose their eighth bond, so such a form can lie lower. The film is a bulk cell with no surfaces, whose plane is held at this strain from the same composition's stress-free polar phase (positive is tensile). It can stretch and shear out of that plane. The other phases are clamped to that plane, each in the lowest of the orientations that fit it best. One that wasn't found may last in an orientation that fits less well. The 4f shell of Gd is held in the core. Values in r²SCAN, PBEsol and LDA are each relaxed again in that functional, on its own lattice. Gaps are between the last filled and the first empty level on four k-points that include Γ, after a search for lower electronic states, and HSE06's are on the r²SCAN+rVV10 structures. Optical permittivities and Born charges are by perturbation theory, on k-points that our DFT code refines. The ions' harmonic response, the stiffness and the Berry phases are by finite differences on the k-point (¼, ¼, ¼).", "definitions": "Permittivities are relative and at fixed strain, stiffnesses are at fixed field, and piezoelectric constants are the proper ones. All are those of one domain, with no part from moving walls, hopping defects or a change of phase. Axes 1, 2 and 3 are x, y and z, which lie along or near each cell's a, b and c. In the polar phase a is the long axis, and c points along the polarisation as counted from the fluorite structure. The tetragonal phase has a cell like the fluorite's, and its fourfold axis is that of its largest shift, which is usually a. d33f is along the normal of the film, with the plane across it clamped. A mean is a third of the trace. Stiffnesses are the slopes of the stress in the strained state, and C13 is that of σ3. The effective polar frequency is that at which one vibration with all the Born charges' strength would give the ions' part of the permittivity. The shifts are means along axis 3, for a field or a strain along it, and linearity is tested only there. Coordinations are Hoppe's effective ones.", "known_errors": ["Mean errors of r²SCAN+rVV10 against measurements at room temperature, with marks that were set beforehand: monoclinic and polar fluorites' static permittivity, 17% on 4 values (mark 25%); bulk yttria-stabilised zirconia's static permittivity, 21% on 4 values (mark 20%) and 44% on 1 change with doping, which misses; doped tetragonal and cubic films' static permittivity, 41% on 6 values (mark 25%), which misses; yttria-stabilised zirconia's optical permittivity, 9% on 1 value (mark 10%).", "For HfO2 and its alloys alone, the sizes were off by these amounts: static permittivity −31 to +145% (8 values).", "For ZrO2 and its alloys alone, the sizes were off by these amounts: static permittivity −11 to +27% (6 values); optical permittivity +9% (1 value).", "Laboratories differ by up to about half on these permittivities. Stiffnesses, piezoelectric constants, strained films and uncompensated vacancies weren't checked against measurements.", "Against denser k-meshes, in one or two doped cells, the semilocal permittivities, stiffnesses and e33 moved by 0.2% at most, and the shears' e by under 2%, but the one k-point splits tetragonal HfO2's two equal principal values by up to 6%.", "In 16 polar cells VASP, along our DFT code's patterns of shifts, differed on average by 2.9% in the ions' part of ε33, 3.7% in e33 and 0.6% in C33.", "In 3 doped hafnias, the standard deviation between two or three quasi-random arrangements was 0 to 2% in the monoclinic phase's mean static permittivity, 1 to 5% in the polar one's, 18 to 39% in the tetragonal one's and 7 to 43% in e33.", "In 5 doped zirconias, the standard deviation between two or three quasi-random arrangements was 0 to 1% in the monoclinic phase's mean static permittivity, 1 to 10% in the polar one's, 2 to 7% in the tetragonal one's and 3 to 32% in e33."], "doubts": ["Some of these results are doubtful; see the notes after them."], "phases": {"polar orthorhombic (Pca2₁)": {"mean_static_permittivity": {"r²SCAN+rVV10": 22.6, "r²SCAN": 23.3, "PBEsol": 24.1, "LDA": 23.1}, "static_permittivity_normal_to_the_film": {"r²SCAN+rVV10": 23.8, "r²SCAN": 24.5, "PBEsol": 25.2, "LDA": 24.0}, "static_permittivity_11_22_33": {"r²SCAN+rVV10": [19.9, 23.1, 24.9], "r²SCAN": [20.3, 23.9, 25.5], "PBEsol": [21.1, 24.9, 26.2], "LDA": [20.1, 23.6, 25.6]}, "mean_optical_permittivity": {"r²SCAN+rVV10": 4.77, "r²SCAN": 4.74, "PBEsol": 5.18, "LDA": 5.19}, "e33_C_per_m2": {"r²SCAN+rVV10": -1.19, "r²SCAN": -0.98, "PBEsol": -1.1, "LDA": -1.35}, "e31_C_per_m2": {"r²SCAN+rVV10": -0.43, "r²SCAN": -0.55, "PBEsol": -0.37, "LDA": -0.1}, "e32_C_per_m2": {"r²SCAN+rVV10": -1.17, "r²SCAN": -1.09, "PBEsol": -1.09, "LDA": -1.17}, "e15_C_per_m2": {"r²SCAN+rVV10": 0.13, "r²SCAN": 0.1, "PBEsol": 0.12, "LDA": 0.19}, "e24_C_per_m2": {"r²SCAN+rVV10": 0.69, "r²SCAN": 0.69, "PBEsol": 0.73, "LDA": 0.79}, "d33f_pm_per_V": {"r²SCAN+rVV10": -2.73, "r²SCAN": -2.94, "PBEsol": -2.67, "LDA": -2.3}, "C11_C22_C33_GPa": {"r²SCAN+rVV10": [376, 391, 392], "r²SCAN": [363, 390, 393], "PBEsol": [361, 378, 379], "LDA": [388, 399, 396]}, "C23_C13_C12_GPa": {"r²SCAN+rVV10": [143, 139, 164], "r²SCAN": [142, 132, 155], "PBEsol": [141, 136, 158], "LDA": [151, 153, 176]}, "C44_C55_C66_GPa": {"r²SCAN+rVV10": [78, 76, 103], "r²SCAN": [77, 72, 100], "PBEsol": [72, 71, 98], "LDA": [75, 77, 104]}, "gap_eV": {"r²SCAN+rVV10": 4.17, "r²SCAN": 4.23, "PBEsol": 3.75, "LDA": 3.72, "HSE06": 5.31}, "lattice_constants_A": {"r²SCAN+rVV10": [5.221, 5.061, 5.123], "r²SCAN": [5.236, 5.073, 5.137], "PBEsol": [5.211, 5.055, 5.116], "LDA": [5.163, 5.018, 5.075]}, "what_explains_them_in_r²SCAN+rVV10": {"angles_deg": [88.2, 88.4, 88.5], "volume_per_cation_site_A3": 33.8, "density_g_per_cm3": 8.286, "by_element": {"Gd": {"coordination": 6.9, "bond_A": 2.312, "bader_charge_e": 2.2, "mean_born_charge_e": 4.01, "shift_against_O_pm_per_MV_per_cm": 0.89, "shift_against_O_pm_per_percent_of_strain": -1.34}, "Hf": {"coordination": 6.5, "bond_A": 2.113, "bader_charge_e": 2.72, "mean_born_charge_e": 5.17, "shift_against_O_pm_per_MV_per_cm": 0.89, "shift_against_O_pm_per_percent_of_strain": -0.94}, "Zr": {"coordination": 6.6, "bond_A": 2.135, "bader_charge_e": 2.68, "mean_born_charge_e": 5.28, "shift_against_O_pm_per_MV_per_cm": 0.87, "shift_against_O_pm_per_percent_of_strain": -0.81}, "O": {"coordination": 3.4, "bond_A": 2.137, "bader_charge_e": -1.36, "mean_born_charge_e": -2.62}}, "mean_stress_in_the_plane_GPa": -6.0, "anions'_mean_polar_shift_A": 0.238, "vacancies'_and_guest_anions'_sites": [{"what": "anion vacancy", "bonded_sites": ["Gd", "Hf", "Zr"], "nearest_dopant_A": 2.0, "nearest_vacancy_A": 5.9}, {"what": "anion vacancy", "bonded_sites": ["Hf", "Hf", "Zr"], "nearest_dopant_A": 3.4, "nearest_vacancy_A": 5.9}], "effective_polar_frequency_per_cm": 301, "ions'_part_of_the_permittivity_33": {"linear": 20.2, "between fields of ±1 MV/cm": 20.2}, "with_the_ions_clamped": {"e33_C_per_m2": 0.5, "C33_GPa": 439}, "ions'_part_of_e33_C_per_m2": {"linear": -1.69, "between strains of ±0.5%": -1.7}}}, "tetragonal (P4₂/nmc)": {"orientation": "It has its fourfold axis at about 55° to the film's normal.", "mean_static_permittivity": {"r²SCAN+rVV10": 27.6, "r²SCAN": 29.1, "PBEsol": 29.5, "LDA": 27.1}, "static_permittivity_normal_to_the_film": {"r²SCAN+rVV10": 30.5, "r²SCAN": 32.4, "PBEsol": 32.4, "LDA": 29.4}, "static_permittivity's_principal_values": {"r²SCAN+rVV10": [24.6, 26.9, 31.3], "r²SCAN": [25.5, 28.4, 33.5], "PBEsol": [26.4, 28.9, 33.2], "LDA": [24.8, 26.6, 30.0]}, "mean_optical_permittivity": {"r²SCAN+rVV10": 4.83, "r²SCAN": 4.81, "PBEsol": 5.26, "LDA": 5.26}, "gap_eV": {"r²SCAN+rVV10": 4.47, "r²SCAN": 4.48, "PBEsol": 3.96, "LDA": 3.95, "HSE06": 5.63}, "lattice_constants_A": {"r²SCAN+rVV10": [5.135, 5.099, 5.122], "r²SCAN": [5.15, 5.111, 5.137], "PBEsol": [5.124, 5.09, 5.112], "LDA": [5.079, 5.049, 5.067]}, "share_of_Hf_and_Zr_with_eight_bonds_of_those_that_vacancies_allow": {"r²SCAN+rVV10": 0.57, "r²SCAN": 0.52, "PBEsol": 0.57, "LDA": 0.62}, "note": "In r²SCAN+rVV10 it's nearer to the cubic phase than to the tetragonal one.", "what_explains_them_in_r²SCAN+rVV10": {"angles_deg": [87.8, 89.3, 89.0], "volume_per_cation_site_A3": 33.5, "density_g_per_cm3": 8.361, "by_element": {"Gd": {"coordination": 7.5, "bond_A": 2.342, "bader_charge_e": 2.21, "mean_born_charge_e": 4.07, "shift_against_O_pm_per_MV_per_cm": 0.72}, "Hf": {"coordination": 6.8, "bond_A": 2.13, "bader_charge_e": 2.73, "mean_born_charge_e": 5.25, "shift_against_O_pm_per_MV_per_cm": 0.8}, "Zr": {"coordination": 6.9, "bond_A": 2.159, "bader_charge_e": 2.69, "mean_born_charge_e": 5.35, "shift_against_O_pm_per_MV_per_cm": 0.85}, "O": {"coordination": 3.5, "bond_A": 2.162, "bader_charge_e": -1.37, "mean_born_charge_e": -2.66}}, "mean_stress_in_the_plane_GPa": -3.4, "anions'_mean_tetragonal_shift_along_a_b_c_A": [0.1, 0.08, 0.1], "vacancies'_and_guest_anions'_sites": [{"what": "anion vacancy", "bonded_sites": ["Hf", "Hf", "Zr", "Zr"], "nearest_dopant_A": 4.2, "nearest_vacancy_A": 5.6}, {"what": "anion vacancy", "bonded_sites": ["Gd", "Hf", "Hf", "Zr"], "nearest_dopant_A": 2.2, "nearest_vacancy_A": 5.6}], "effective_polar_frequency_per_cm": 268, "ions'_part_of_the_permittivity_33": {"linear": 21.2, "between fields of ±1 MV/cm": 21.2}}}, "monoclinic (P2₁/c)": {"not_found": "It relaxed to a structure nearer to the tetragonal phase. It ended 0.28 Å rms from the pure tetragonal phase, with 0 atoms over 0.7 Å from its sites, and 18% of the way to the antipolar phase."}}, "changes": {"from": "Hf0.5Zr0.5O2 with Gd on 12.5% of the cation sites and compensating vacancies on 3.12% of the O sites, as a (111) film at 0% biaxial strain", "the polar phase's static permittivity normal to the film": {"r²SCAN+rVV10": -0.1, "r²SCAN": 0.1, "PBEsol": -0.2, "LDA": -1.2, "methods_agree_on_the_sign": "too close to tell"}, "the polar phase's e33, in C/m²": {"r²SCAN+rVV10": -0.44, "r²SCAN": -0.4, "PBEsol": -0.47, "LDA": -0.52, "methods_agree_on_the_sign": "yes"}, "the polar phase's d33 with its plane clamped, in pm/V": {"r²SCAN+rVV10": -2.39, "r²SCAN": -2.24, "PBEsol": -2.6, "LDA": -3.78, "methods_agree_on_the_sign": "yes"}, "the tetragonal phase's static permittivity normal to the film, with its fourfold axis at about 55° to the film's normal": {"r²SCAN+rVV10": 3.5, "r²SCAN": 4.5, "PBEsol": 3.8, "LDA": 2.9, "methods_agree_on_the_sign": "yes", "note": "In at least one method the other case's tetragonal cell is far from its pure phase and is closer to cubic than to tetragonal."}}, "r²SCAN+rVV10_structure_of_the_polar_phase": {"cell_A": [[10.44, 0.149, 0.176], [0.116, 10.12, 0.176], [0.116, 0.149, 10.244]], "fractional_positions": {"Gd": "0.9852 0.0001 0.0021; 0.7612 0.4842 0.7314; 0.5046 0.4907 0.4936; 0.5133 0.2505 0.2474", "Hf": "0.9846 0.9898 0.5081; 0.0173 0.7585 0.2518; 0.9946 0.4962 0.4937; 0.0171 0.2585 0.7524; 0.7344 0.7562 0.5043; 0.7618 0.2495 0.4847; 0.4990 0.7681 0.7464; 0.5097 0.7516 0.2419; 0.4812 0.4951 0.0062; 0.5107 0.2629 0.7695; 0.2594 0.9864 0.2456; 0.2315 0.7586 0.9972; 0.2293 0.7540 0.5027; 0.2305 0.2658 0.0055", "Zr": "0.0159 0.7565 0.7571; 0.9823 0.4956 0.9995; 0.0208 0.2612 0.2536; 0.7636 0.9881 0.7524; 0.7589 0.9889 0.2656; 0.7403 0.7709 0.0188; 0.7670 0.4902 0.2500; 0.7335 0.2631 0.9984; 0.4800 0.9945 0.9957; 0.4821 0.9787 0.4765; 0.2591 0.9964 0.7451; 0.2675 0.4904 0.7477; 0.2645 0.4892 0.2511; 0.2390 0.2595 0.5041", "O": "0.8613 0.8541 0.8801; 0.8809 0.8474 0.6291; 0.8680 0.8577 0.3845; 0.8718 0.8540 0.1419; 0.9163 0.6000 0.8272; 0.8296 0.5892 0.5473; 0.9339 0.5917 0.3113; 0.8136 0.5948 0.0714; 0.8728 0.3466 0.8756; 0.8974 0.3510 0.6145; 0.8808 0.3636 0.3729; 0.8841 0.3597 0.1249; 0.9261 0.0925 0.8101; 0.8192 0.0852 0.5828; 0.9108 0.1081 0.3458; 0.8030 0.1068 0.1051; 0.6160 0.8614 0.8717; 0.6249 0.9039 0.6182; 0.6148 0.8649 0.3698; 0.6278 0.9034 0.1273; 0.6069 0.6436 0.6309; 0.6673 0.6384 0.3463; 0.5720 0.6607 0.0689; 0.6094 0.3978 0.8739; 0.6362 0.3290 0.6188; 0.6437 0.3719 0.3663; 0.6348 0.4000 0.1169; 0.6766 0.1495 0.8248; 0.6468 0.1134 0.3931; 0.5585 0.1638 0.0455; 0.3593 0.8624 0.8713; 0.3786 0.8521 0.6174; 0.3640 0.8417 0.3729; 0.3812 0.8515 0.1195; 0.4379 0.5995 0.8317; 0.3278 0.5993 0.5809; 0.4302 0.5838 0.3006; 0.3148 0.5946 0.0717; 0.3664 0.3612 0.8800; 0.3855 0.3460 0.6352; 0.3654 0.3550 0.3795; 0.3719 0.3583 0.1210; 0.4333 0.0854 0.8104; 0.3423 0.0958 0.5663; 0.4278 0.0612 0.3029; 0.3133 0.0895 0.0674; 0.1188 0.8887 0.8672; 0.1333 0.8922 0.6219; 0.1116 0.8949 0.3743; 0.1372 0.8847 0.1282; 0.1802 0.6518 0.8281; 0.0708 0.6543 0.5810; 0.1767 0.6537 0.3341; 0.0612 0.6646 0.0705; 0.1156 0.3928 0.8747; 0.1386 0.3943 0.6250; 0.1217 0.3893 0.3749; 0.1298 0.4033 0.1260; 0.1812 0.1575 0.8311; 0.0788 0.1483 0.5816; 0.1820 0.1525 0.3276; 0.0729 0.1694 0.0861"}}, "notes_on_the_results": {"doubts": ["In every method the tetragonal cell has distorted with the cell's own period, and only 52 to 62% of the Hf and Zr that could have eight bonds keep them. That can halve its permittivity."]}, "run_times": ["one phase's search with PET-MAD, and its r²SCAN+rVV10 relaxations in our DFT code, 3 runs (94 atoms): 1,445 to 1,863 s each on 4 vCPUs (AMD EPYC).", "one phase's search with PET-MAD, and its r²SCAN+rVV10 relaxations in our DFT code, 3 runs (94 atoms): 2,095 to 2,806 s each on 8 vCPUs (AMD EPYC).", "one phase's r²SCAN+rVV10 relaxations in our DFT code as a clamped film, with starts and steps from PET-MAD, 3 runs (94 atoms): 225 to 580 s each on 8 vCPUs (AMD EPYC, Intel Xeon).", "r²SCAN+rVV10 relaxations and responses to fields and strains, for 2 phases, in our DFT code (94 atoms): 2,892 s on 16 vCPUs (Intel Xeon).", "the phases relaxed again in r²SCAN, in our DFT code, with steps from PET-MAD (94 atoms): 448 s on 8 vCPUs (Intel Xeon).", "r²SCAN relaxations and responses to fields and strains, for 2 phases, in our DFT code (94 atoms): 1,741 s on 16 vCPUs (Intel Xeon 6975P-C).", "the phases relaxed again in PBEsol, in our DFT code, with steps from PET-MAD (94 atoms): 188 s on 8 vCPUs (Intel Xeon).", "PBEsol relaxations and responses to fields and strains, for 2 phases, in our DFT code (94 atoms): 1,005 s on 16 vCPUs (Intel Xeon).", "the phases relaxed again in LDA, in our DFT code, with steps from PET-MAD (94 atoms): 325 s on 8 vCPUs (Intel Xeon).", "LDA relaxations and responses to fields and strains, for 2 phases, in our DFT code (94 atoms): 1,014 s on 16 vCPUs (Intel Xeon).", "HSE06 single points in our DFT code, with a search for lower electronic states (94 atoms): 22 s on one H100."]}